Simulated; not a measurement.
{"formula": "Ba2P7Br", "space_group": "P2_1/m", "property": "refractive index and optical absorption", "method": {"name": "r²SCAN+rVV10 by independent particles, moved to HSE06's gap, without excitons, local fields, phonons or spin–orbit coupling", "program": "dft", "known_error": "In our tests on 54 crystals with direct gaps over 1.2 eV, it missed the refractive index measured below the gap by 3% on average, while Abbe numbers were about a quarter too high, and absorption near the edge was often only half the measured."}, "notes": ["The onsets share the error of HSE06's gap. In our tests on 150 semiconductors to which it gave 1 to 4 eV, HSE06 missed the measured gap by 0.3 eV on average, and was up to about 1 eV too narrow in ionic ones.", "Coordinates of k are in the reciprocal axes of the conventional cell.", "The remaining notes are on the crystal's structure and ground state.", "The gap in r²SCAN+rVV10 is typically 20 to 30% too narrow, by our tests."], "values": {"refractive_index_at_long_wavelengths": 2.65, "electronic_permittivity": 7.0, "refractive_index_at_589_nm": 2.89, "refractive_index_at_589_nm_by_polarisation": {"at 14° from c": 2.85, "at 19° from a": 2.9, "along b": 2.94}, "birefringence_at_long_wavelengths": 0.043, "birefringence_at_589_nm": 0.088, "abbe_number": null, "onset_of_direct_absorption_at_1_per_μm_eV": 2.66, "onset_above_band_gap_eV": 0.48, "onset_of_direct_absorption_at_10_per_μm_eV": 2.88, "direct_absorption_at_589_nm_per_μm": 0, "efficiency_of_an_ideal_solar_cell_0.5_μm_thick_by_direct_absorption_percent": 8.0}, "structure": {"cell": {"a": 6.323, "b": 6.851, "c": 11.892, "beta": 95.88}, "sites": [["Ba", "2e", 0.0666, 0.25, 0.352], ["Ba", "2e", 0.2869, 0.25, 0.9543], ["P", "2e", 0.4921, 0.25, 0.551], ["P", "2e", 0.8313, 0.25, 0.5929], ["P", "2e", 0.8328, 0.25, 0.7767], ["P", "4f", 0.3588, 0.079, 0.687], ["P", "4f", 0.3735, 0.5045, 0.1961], ["Br", "2e", 0.8459, 0.25, 0.0853]], "relaxed_in": "r²SCAN+rVV10", "starting_structure": "a calculated one from the Materials Project"}, "ground_state": {"method": "r²SCAN+rVV10", "program": "dft", "energy_above_hull_meV_per_atom": 0, "magnetic_order": "none"}, "notes_on_the_results": {"notes": ["Every transition is moved up by 0.49 eV, which makes the least direct gap 2.54 eV, as in HSE06. The band gap in HSE06 is 2.17 eV, and without phonons nothing is absorbed between the two.", "The transition across r²SCAN+rVV10's least direct gap, at the zone-boundary point k = (0.5, 0, 0), is weak: its Kane energy 2|p|²/m is 0.09 eV, as a mean over polarisations. The first transition at that point whose mean Kane energy is 1 eV or more lies 0.87 eV higher.", "Some polarisation reaches 1 per μm at 2.64 eV, and at 2.74 eV all of them do, a spread of 0.10 eV. The first polarisation lies along b and the last at 6° from a, 90° apart.", "Up to 10 eV, the mean ε₂, smoothed, has a peak of 12 at 6.3 eV.", "The mean index rises by 0.3083 from 656 to 486 nm, for an Abbe number of 6.2, which doesn't count, since the crystal absorbs at or near those wavelengths.", "Sunlight (AM1.5G) offers 11.1 mA/cm² above the band gap of 2.17 eV, of which a film 500 nm thick on a mirror, with no reflection at its front, absorbs 4.7 by direct transitions. With only the radiative loss of a perfect absorber with that gap, a film's efficiency would be 8.0%. With so indirect a gap a real film also absorbs with a phonon's help, as silicon does, and could be far more efficient."]}, "run_times": {"this_property": ["HSE06 single point with band energies (20 atoms, 24 k-points, bands at 6 k-points): 21 s on 32 vCPUs (AMD EPYC).", "r²SCAN+rVV10 single point with independent-particle optics, 2 runs (20 atoms, 36 k-points): 18 s (1 k-point for the optics, 56 empty bands) and 2.5 min (113 empty bands) on 16 vCPUs (AMD EPYC).", "Together these used 56 vCPU-minutes."]}}